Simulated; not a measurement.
{"material": "amorphous Si₅₁B₂₅Zn₂₄ oxide", "family": "silicate glasses and oxynitrides", "design": {"base": "Si", "second": "B", "second_percent": 25, "third": "Zn", "third_percent": 24, "fourth": null, "fourth_percent": 0, "nitrogen": 0}, "nominal_atomic_percent": {"B": 9.49, "O": 62.05, "Si": 19.35, "Zn": 9.11}, "method": "One cell of this glass, which learned potentials quenched from the melt and DFT then relaxed. One cell's values scatter about the glass's. Springs kept the hot anions from pairing. So fast a quench leaves more disorder than a real glass has, and the composition may really crystallise or unmix. VASP then calculated the cells in r²SCAN+rVV10 at one k-point, without spin. A cell counts as relaxed if no force is over 0.15 eV/Å. A learned potential proposes how the ions follow a strain or a field, and directions in which it slides are pinned. That can leave one cell's modulus a fifth too high. The moduli are Voigt's averages, an upper bound. Neighbours are counted within 1.32 times the cation's usual distance to its three nearest anions, and their means are over the cations. The mean bond length averages each kind of bond's median. The formation energy is from the elements' crystals and molecules, whose runs had their own cutoff and k-meshes, with no correction. The electrons' responses are plain r²SCAN's. The spectrum is of independent electrons on a finer mesh, with the empty bands raised by HSE06's shift. Tauc's line is fitted where α is 30,000 to 200,000 per cm, and no gap is given where it ends well below the cells' lowest transitions. The index is at 633 nm, from ε∞ in a finite field, with that spectrum's dispersion.", "check_against_measurements": {"summary": "Against measurements on dense films and bulk glasses of oxides and oxynitrides, this method's mean error, and its root-mean-square error in a change, were: density 1% low and 5% (45 cases); Young's modulus 18% low and 21% (29 cases); index 1% high and 3% (34 cases); dielectric constant κ 3% low and 37% (76 cases); Tauc gap 13% low and 23% (31 cases, and 1 with no value). Over amorphous materials of all sorts, they were 1% high and 2% for 50 bond lengths, and 1% high and 13% for 53 coordination numbers. No formation energy or thermal conductivity was compared.", "properties": {"density": {"bar": "met", "least_change_taken_as_resolved": "12%"}, "Young's modulus": {"bar": "missed, with an error in a change of 21% (23% among films), against a bar of 11% and 64% for predicting no change", "least_change_taken_as_resolved": "26%"}, "refractive index": {"bar": "missed, with an error in a change of 4.1% among films, against a bar of 3.5% and 19% for predicting no change", "least_change_taken_as_resolved": "7%"}, "dielectric constant κ": {"bar": "missed, with an error in a change of 37% (45% among films), against a bar of 15% and 90% for predicting no change", "least_change_taken_as_resolved": "57%"}, "Tauc gap": {"bar": "missed, with an error in a change of 23%, against a bar of 9% and 39% for predicting no change", "least_change_taken_as_resolved": "26%"}, "mean bond length": {"bar": "missed, with an error in a change of 2.7% among films, against a bar of 2% and 22% for predicting no change", "least_change_taken_as_resolved": "4%"}, "mean coordination number": {"bar": "missed, with an error in a change of 13% (15% among films), against a bar of 10% and 69% for predicting no change", "least_change_taken_as_resolved": "17%"}}}, "atoms_in_the_cell": {"B": 10, "O": 65, "Si": 20, "Zn": 10}, "density_g_per_cm3": 2.837, "youngs_modulus_gpa": 60.294, "mean_coordination": 3.725, "mean_bond_length_angstrom": 1.664, "formation_energy_ev_per_atom": -2.587, "static_dielectric_constant": 5.388, "refractive_index": 1.564, "tauc_gap_ev": 5.172, "bulk_modulus_gpa": 46.743, "shear_modulus_gpa": 23.46, "electronic_dielectric_constant": 2.414, "hse06_gap_between_levels_at_gamma_ev": 5.215, "failures": [], "structure_from_the_learned_potential": {"cubic_cell_side_angstrom": 11.159, "positions_angstrom": {"B": [[9.231, 2.825, 1.847], [8.677, 9.911, 9.999], [4.504, 8.637, 11.034], [7.221, 6.949, 2.136], [11.132, 0.475, 8.274], [2.085, 3.587, 4.844], [8.197, 0.718, 1.928], [6.967, 3.258, 5.058], [1.525, 10.812, 3.326], [6.698, 8.918, 6.214]], "O": [[3.231, 10.675, 9.352], [4.261, 0.947, 1.774], [9.091, 4.017, 1.138], [10.023, 9.109, 4.097], [4.962, 5.671, 0.419], [3.48, 3.43, 5.091], [5.183, 5.633, 5.466], [9.289, 5.284, 9.995], [6.277, 10.072, 5.668], [9.513, 6.228, 5.758], [1.769, 8.752, 8.321], [5.775, 1.227, 10.849], [0.197, 0.049, 3.167], [6.222, 7.805, 2.259], [8.095, 8.725, 6.285], [2.233, 10.524, 2.172], [0.054, 5.41, 0.665], [1.297, 2.484, 5.215], [3.383, 8.269, 10.334], [7.728, 1.788, 9.109], [8.618, 9.61, 8.665], [3.492, 6.598, 7.176], [1.697, 4.075, 3.519], [0.956, 6.277, 7.761], [2.72, 4.292, 8.121], [4.591, 10.029, 3.338], [3.528, 1.857, 8.393], [8.991, 1.634, 1.175], [3.653, 11.103, 6.723], [0.638, 0.469, 7.227], [6.721, 5.745, 9.632], [10.546, 8.386, 7.299], [9.429, 0.507, 4.901], [7.771, 4.383, 5.087], [2.096, 10.745, 4.547], [4.092, 5.189, 3.235], [10.716, 3.132, 10.451], [5.309, 3.691, 7.678], [10.417, 0.412, 9.308], [8.483, 7.082, 8.307], [6.878, 1.033, 2.086], [3.937, 7.987, 4.999], [7.688, 10.748, 10.456], [1.934, 6.366, 2.21], [10.676, 6.08, 3.201], [9.447, 2.978, 3.17], [5.687, 8.014, 10.721], [9.569, 9.425, 10.909], [4.265, 3.609, 10.117], [8.757, 10.837, 2.55], [7.993, 6.524, 3.19], [5.897, 7.886, 6.673], [7.253, 2.184, 5.857], [2.961, 4.153, 1.152], [5.876, 3.36, 4.253], [11.137, 7.945, 1.258], [1.763, 4.987, 5.732], [10.198, 3.805, 5.903], [4.413, 9.653, 0.781], [7.476, 6.44, 0.862], [5.466, 3.229, 1.284], [5.678, 0.184, 8.509], [8.236, 4.603, 7.659], [1.116, 9.663, 10.697], [11.056, 7.59, 9.764]], "Si": [[2.373, 9.369, 9.698], [4.622, 7.019, 6.105], [4.012, 3.396, 8.539], [5.611, 1.622, 1.238], [2.645, 4.932, 2.529], [8.948, 4.766, 6.152], [8.97, 8.43, 7.623], [8.171, 5.67, 8.939], [10.154, 4.462, 11.072], [4.652, 4.396, 4.547], [0.518, 7.735, 8.268], [6.208, 6.502, 10.99], [11.008, 8.677, 10.979], [3.85, 10.555, 2.02], [4.05, 0.35, 8.224], [4.412, 4.155, 0.437], [9.932, 10.626, 3.707], [2.273, 5.512, 7.198], [0.351, 6.479, 1.848], [6.705, 0.649, 9.689]], "Zn": [[8.998, 4.927, 3.048], [9.087, 7.584, 4.395], [3.902, 10.032, 5.158], [6.957, 2.879, 7.726], [7.555, 0.307, 5.408], [2.05, 0.911, 5.989], [9.441, 1.845, 10.1], [4.951, 8.118, 3.443], [10.53, 2.192, 4.845], [0.081, 5.406, 4.971]]}}, "structure_relaxed_by_dft": {"cubic_cell_side_angstrom": 11.142, "positions_angstrom": {"B": [[9.162, 2.771, 1.877], [8.69, 9.856, 10.104], [4.517, 8.713, 0.036], [7.218, 7.025, 2.274], [11.067, 0.6, 8.333], [2.128, 3.107, 4.436], [8.01, 0.737, 1.917], [6.951, 3.179, 5.119], [1.308, 10.66, 3.318], [6.909, 8.776, 6.107]], "O": [[3.186, 10.886, 9.372], [4.074, 1.04, 1.61], [9.089, 3.981, 1.194], [9.854, 9.043, 4.01], [4.728, 5.676, 0.199], [3.412, 3.252, 4.927], [5.068, 5.485, 5.4], [9.24, 5.38, 10.116], [6.444, 9.853, 5.404], [9.525, 6.166, 5.816], [1.763, 8.931, 8.414], [5.644, 1.142, 10.674], [0.027, 11.103, 3.02], [6.718, 8.246, 2.387], [8.266, 8.816, 6.375], [2.158, 10.512, 2.245], [0.043, 5.402, 0.713], [1.295, 2.162, 4.93], [3.428, 8.476, 10.384], [7.737, 1.636, 9.089], [8.795, 9.557, 8.778], [3.7, 6.841, 7.128], [1.671, 3.891, 3.381], [1.241, 6.348, 8.025], [2.878, 4.358, 7.686], [4.455, 10.452, 3.542], [3.675, 1.875, 7.973], [8.888, 1.599, 1.17], [3.516, 10.837, 6.693], [0.443, 0.76, 7.211], [6.713, 5.788, 9.673], [10.648, 8.279, 7.33], [9.437, 0.436, 4.958], [7.771, 4.289, 5.216], [1.695, 10.411, 4.603], [4.094, 4.964, 3.084], [10.636, 3.154, 10.402], [5.477, 3.779, 7.675], [10.49, 0.426, 9.436], [8.484, 7.067, 8.303], [6.695, 1.078, 1.937], [4.271, 7.994, 4.759], [7.589, 10.612, 10.455], [1.898, 6.289, 2.29], [10.593, 6.034, 3.238], [9.319, 2.881, 3.213], [5.675, 8.036, 10.879], [9.571, 9.474, 11.074], [4.007, 3.555, 9.9], [8.498, 10.901, 2.682], [7.858, 6.396, 3.332], [6.193, 7.661, 6.451], [7.223, 2.083, 5.903], [2.809, 4.127, 1.003], [5.891, 3.273, 4.263], [0.021, 7.947, 1.356], [1.912, 5.672, 5.566], [10.268, 3.757, 5.904], [4.437, 9.636, 1.041], [7.171, 6.304, 1.074], [5.346, 3.252, 1.01], [5.666, 0.048, 8.379], [8.335, 4.549, 7.761], [1.14, 9.752, 10.824], [11.071, 7.683, 9.851]], "Si": [[2.38, 9.551, 9.78], [4.776, 6.994, 5.921], [4.053, 3.43, 8.286], [5.452, 1.645, 1.048], [2.615, 4.844, 2.436], [8.997, 4.699, 6.222], [9.088, 8.402, 7.698], [8.166, 5.682, 8.987], [10.12, 4.467, 11.099], [4.611, 4.267, 4.451], [0.632, 7.776, 8.386], [6.087, 6.476, 11.02], [11.029, 8.742, 11.091], [3.761, 10.667, 2.111], [4.037, 0.313, 8.094], [4.222, 4.146, 0.213], [9.78, 10.569, 3.69], [2.439, 5.78, 7.071], [0.325, 6.453, 1.913], [6.656, 0.517, 9.607]], "Zn": [[8.9, 4.847, 3.118], [9.115, 7.439, 4.388], [3.441, 9.687, 5.103], [7.039, 2.829, 7.778], [7.557, 0.258, 5.4], [1.929, 0.681, 6.006], [9.382, 1.794, 10.203], [5.694, 9.008, 3.663], [10.442, 2.127, 4.858], [0.176, 5.442, 5.028]]}}, "run_times": ["melt and quench on the learned potential PET-MAD-S 1.6 (with VASP's single points, to correct its pressure), 6 runs (98 to 105 atoms): 4,717 to 7,916 s each on 4 vCPUs (AMD EPYC, Intel Xeon).", "r²SCAN+rVV10 relaxation in VASP, 6 runs (98 to 105 atoms): 676 to 3,741 s each on 16 vCPUs (AMD EPYC, Intel Xeon).", "r²SCAN response to a field in VASP, 4 runs (98 to 105 atoms): 1,430 to 1,856 s each on 16 vCPUs (AMD EPYC).", "r²SCAN+rVV10 force constants in VASP, 4 runs (98 to 105 atoms): 1,370 to 2,034 s each on 16 vCPUs (AMD EPYC).", "r²SCAN+rVV10 elastic constants in VASP, with no result: 2,344 s on 16 vCPUs (AMD EPYC).", "HSE06 levels in VASP, 4 runs (98 to 105 atoms): 167 to 319 s each on 16 vCPUs (AMD EPYC, Intel Xeon).", "r²SCAN optical spectrum in VASP, 4 runs (98 to 105 atoms): 524 to 994 s each on 16 vCPUs (AMD EPYC, Intel Xeon).", "r²SCAN+rVV10 elastic constants in VASP, 5 runs (98 to 105 atoms): 1,663 to 3,380 s each on 16 vCPUs (AMD EPYC, Intel Xeon).", "r²SCAN response to a field in VASP (again, by damped steps, as the Born charges had missed their sum rule) (98 atoms): 2,920 s on 16 vCPUs (Intel Xeon)."]}